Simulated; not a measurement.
{"formula": "Sr2Ir3Ge", "space_group": "R-3m", "property": "relaxed structure and formation energy", "method": {"name": "r²SCAN", "program": "our DFT code", "known_error": "On alloys and other crystals with few anions or none in our tests, it missed measured formation enthalpies by 0.05 eV per atom and volumes by 1.5% on average. Its competing phases and elements may have used any of our builds. Put on one zero, their energies agreed within 0.13 meV per atom in nine of ten, but about one magnetic run in fifty ended in another state."}, "notes": ["A learned potential took the relaxation's first steps, and DFT finished it. No distortion of lower symmetry was looked for, except any that an order of spins or orbitals brings, so the crystal may be unstable against one.", "The values with spin–orbit coupling rest on a further run, with no atom moved. All the others leave it out. In our tests on six compounds, our DFT code and VASP differed by 0.01 eV per atom on average in the coupling's effect on the formation energy.", "The hull is built from a list of measured and predicted phases of these elements, in the same method. Most of those were relaxed by a learned potential and then loosely by DFT, which in a few left the potential's cell as it was.", "In our tests the cohesive energies of 22 transition metals missed by 0.4 eV per atom on average, and a compound carries its elements' errors in proportion.", "The states at the Fermi level are averaged over about 0.1 eV.", "The formation energy is relative to fcc Sr (ferromagnetic in r²SCAN, unlike the real metal; the moments lower that metal by about 8 meV per Sr atom), fcc Ir and diamond Ge.", "Our list of phases has no other structure of this formula, so none was compared."], "caution": "Some of these results are doubtful; see the notes after them.", "values": {"formation_energy_eV_per_atom": -0.414, "energy_above_hull_meV_per_atom": 115, "cohesive_energy_eV_per_atom": 5.22, "band_gap_eV": 0.0, "states_at_fermi_level_per_eV_per_atom": 0.53, "unenhanced_sommerfeld_coefficient_mJ_per_K2_per_mol_of_atoms": 1.25, "density_g_per_cm3": 11.98, "volume_Å3_per_atom": 19.05, "magnetic_order": "none", "formation_energy_with_spin_orbit_eV_per_atom": -0.395, "band_gap_with_spin_orbit_eV": 0.0, "states_at_fermi_level_with_spin_orbit_per_eV_per_atom": 0.83, "dimensions_of_bonding": 3, "is_polar": false, "nearest_neighbours_Å": {"Ir–Ge": 2.64, "Sr–Ir": 3.08}, "neighbours": {"Sr": "9 Ir (3 at 3.08 and 6 at 3.21 Å), 4 Sr (1 at 3.12 and 3 at 3.41 Å) and 3 Ge at 3.29 Å", "Ir": "2 Ge at 2.64 Å, 4 Ir at 2.81 Å and 6 Sr (2 at 3.08 and 4 at 3.21 Å)", "Ge": "6 Ir at 2.64 Å and 6 Sr at 3.29 Å [icosahedron]"}, "lowest_mixture_of_other_formulas": [{"formula": "SrIr2", "space_group": "P4_132", "share_of_atoms": 0.417, "formation_energy_eV_per_atom": -0.379, "structure_is_from": "our own calculations"}, {"formula": "Sr3Ir4Ge4", "space_group": "I-43m", "share_of_atoms": 0.306, "formation_energy_eV_per_atom": -0.707, "structure_is_by_analogy": true}, {"formula": "Sr2Ir2Ge", "space_group": "C2/c", "share_of_atoms": 0.278, "formation_energy_eV_per_atom": -0.561, "structure_is_from": "OQMD"}], "energy_above_that_mixture_meV_per_atom": 115}, "structure": {"cell": {"a": 5.624, "c": 12.522}, "sites": [["Sr", "6c", 0, 0, 0.3756], ["Ir", "9d", 0.5, 0, 0.5], ["Ge", "3a", 0, 0, 0]], "relaxed_in": "r²SCAN", "before_relaxation": {"source": "a calculated one from the Alexandria database", "space_group": "R-3m", "cell": {"a": 5.659, "c": 12.692}, "sites": [["Sr", "6c", 0, 0, 0.3755], ["Ir", "9d", 0.5, 0, 0.5], ["Ge", "3a", 0, 0, 0]]}}, "notes_on_the_results": {"notes": ["No lower state came from starting with parallel or opposed spins.", "Spin–orbit coupling's change in the states at the Fermi level is so large that it may come from a sharp peak in the density of states, and is then unreliable."]}, "run_times": {"relaxation_and_ground_state": ["The learned potential PET-MAD, first guess at the structure, which DFT may not use (6 atoms): 8 s on 4 vCPUs (Intel Xeon).", "Our DFT code, r²SCAN single point, 10 runs: from 6 s (6 atoms, 7×7×7 k-mesh, light settings) to 24 s (6 atoms, 7×7×7 k-mesh, spin-polarised, light settings) on 4 vCPUs (Intel Xeon), summing to 2.2 min.", "Our DFT code, r²SCAN single point, 3 runs (12 atoms, spin-polarised, light settings): from 11 s (200 k-points) to 17 s (216 k-points) on 16 vCPUs (Intel Xeon), summing to 39 s.", "Our DFT code, r²SCAN relaxation (6 atoms, 7×7×7 k-mesh, 5 steps): 9 s on 4 vCPUs (Intel Xeon).", "Our DFT code, r²SCAN relaxation (6 atoms, 784 k-points, 4 steps): 4 s on 16 vCPUs (AMD EPYC).", "Our DFT code, r²SCAN single point with band energies (6 atoms, 500 k-points, bands at 247 k-points): 16 s on 4 vCPUs (Intel Xeon).", "Our DFT code, r²SCAN single point with density of states (6 atoms, 175 k-points, 1,400-point k-mesh for the density of states): 19 s on 4 vCPUs (Intel Xeon).", "Our DFT code, r²SCAN+SOC single point with density of states (6 atoms, 175 k-points, 1,400-point k-mesh for the density of states): 15 s on 16 vCPUs (Intel Xeon).", "Together these used 28 vCPU-minutes."]}}